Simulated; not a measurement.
{"material": "amorphous SiO₂/largely crystalline HfO₂ with an oxide layer of 75% Ge and 25% Po", "family": "dipole layers between amorphous silica and largely crystalline hafnia", "design": {"dopant": "Po", "codopant": "Ge", "share": 75}, "added_cations_1e14_per_cm2": {"Ge": 5.44, "Po": 1.81}, "method": "Learned potentials made this structure. NEP89 quenched the two films, and PET-MAD relaxed them, and then, with every mass set to 25 u, melted the middle of the stack at 5000 K, held it at 3200 K for 4.5 ps, cooled it to 1400 K in 9 ps and then to 100 K, and relaxed it. r²SCAN at 500 eV (PAW, Γ point, dipole correction) then relaxed it for up to 12 steps, towards 0.12 eV/Å. Atoms tagged 0 stayed where the potentials put them, and those tagged 2 moved as one body. The undoped stacks' and crystalline oxides' values were calculated beforehand in the DFT code, with the same PAW files. A threshold shift is the vacuum step of a blank, which is the same stack with a layer of HfO₂, less this stack's.", "check_against_measurements": "This method missed its check: for six elements, differences between mean shifts were 0.32 V off, where 0.25 was allowed and predicting no change gives 0.44. That supports a large change's direction, and not its size. The other quantities are unchecked. No measured shift was compared for Ge. No measured shift was compared for Po.", "limits": "There is no silicon channel, gate metal or fixed charge, and the layer was put at the interface by hand. The potentials have no explicit long-range electrostatics. PET-MAD's energies favour large dipoles more than r²SCAN's do, so it probably exaggerates differences between layers. The slab's free faces can set its gap. The melt's height is fixed by an assumed volume for each oxide, which the added thickness mostly repeats.", "note": "This is one small glass. Its step scatters from glass to glass by 0.6 to 1.2 V, depending on the layer, so only the mean of many is a prediction. A state's shares are as the DFT code divides it among the atoms, and another division would give other shares.", "zero_of_the_shifts": "The blank only adds HfO₂ to HfO₂, which should shift nothing, yet its vacuum step lies 0.26 ± 0.05 V from that of the stack with no layer, for an unknown cause. So the zero of these shifts is unsure by about that much, and those from the blank were mostly more negative than the measured ones.", "threshold_shift_of_all_cells_V": {"mean": -0.609, "standard_error": 0.074, "cells": 126, "mean_from_the_stack_with_no_layer": -0.348}, "r2SCAN": {"vacuum_step_hafnia_less_silica_eV": -0.19, "slab_gap_eV": 2.251, "highest_filled_state_shares": {"O": 0.96, "Si": 0.0, "Hf": 0.04, "Ge": 0.0, "Po": 0.0}, "lowest_empty_state_shares": {"O": 0.43, "Si": 0.02, "Hf": 0.02, "Ge": 0.0, "Po": 0.52}, "threshold_shift_V": -0.981, "largest_force_left_eV_per_angstrom": 0.041, "dopants": {"Ge": {"effective_coordination_number": 4.06, "oxygen_bond_angstrom": 1.756, "share_of_its_oxygens_on_Si": 0.14, "share_of_its_oxygens_on_Hf": 0.71}, "Po": {"effective_coordination_number": 3.98, "oxygen_bond_angstrom": 2.112, "share_of_its_oxygens_on_Si": 0.43, "share_of_its_oxygens_on_Hf": 0.57}}, "Si_O_Si_bridges": 44, "oxygens_on_one_Si": 8, "O_O_bonds": 0}, "structure_from_the_learned_potentials": {"cell_angstrom": [10.5, 10.5, 29.0], "elements": "O O O O O Si Si O O O O O O O Si O O Si O O O Si Si Si Si O O Si O O O Si O Si O O O O O O O Si O O O Si O Si O O Si Si O O Si O Si O O Si Si O O O Si O Si O O Si O Si Hf Hf Hf Hf Hf O O O O Hf O O Hf O Hf Hf Hf O O O O Hf O Hf O O O O O O O O O O O O O O O Hf Hf O Hf O Hf O O O Hf O Hf O O O O Hf O Hf O Hf Hf Hf O O O O O O O O O Hf O O O O Ge Ge O O O O Ge O O O O Po Ge Ge O O O Ge Po O", "tags": "111011110011111000011110100010110000011011011000010000010010110001100001212121212122212122111222111222212211211212212212111122111111212212212211111111111111111111111111", "positions_angstrom": [[5.148, 9.612, 10.856], [2.593, 9.981, 10.366], [2.248, 4.663, 9.903], [6.349, 4.383, 5.611], [6.936, 9.029, 9.049], [4.116, 7.109, 12.766], [2.061, 3.719, 11.223], [4.753, 6.494, 11.393], [3.03, 7.819, 5.964], [0.044, 4.913, 8.342], [0.227, 0.576, 9.221], [8.748, 5.899, 12.946], [7.622, 10.217, 11.406], [6.962, 5.032, 11.214], [3.692, 9.79, 11.516], [4.617, 9.996, 6.132], [5.6, 1.878, 5.618], [1.66, 4.864, 8.398], [2.139, 3.711, 7.366], [1.132, 4.34, 12.382], [4.038, 0.996, 17.914], [7.873, 4.685, 12.504], [2.571, 9.873, 8.741], [7.954, 4.515, 5.876], [6.234, 6.388, 10.741], [3.749, 8.804, 8.313], [10.024, 2.492, 7.297], [2.183, 3.877, 5.745], [8.563, 3.221, 12.42], [4.959, 3.397, 7.691], [9.81, 9.359, 12.81], [10.419, 1.776, 10.234], [3.728, 3.622, 5.315], [8.817, 10.15, 6.012], [9.662, 0.844, 5.28], [1.021, 2.878, 5.15], [1.15, 9.013, 8.31], [6.07, 2.194, 11.796], [6.296, 6.465, 9.13], [2.187, 6.271, 7.803], [1.341, 2.395, 10.67], [4.48, 2.134, 11.56], [5.723, 0.973, 8.09], [9.561, 9.013, 10.177], [3.089, 0.877, 8.147], [6.803, 7.678, 8.163], [1.872, 5.429, 5.336], [10.202, 9.527, 8.794], [5.679, 7.827, 6.994], [3.898, 0.757, 12.33], [5.149, 3.364, 6.063], [10.038, 2.383, 5.669], [9.385, 9.998, 7.513], [8.171, 4.303, 7.491], [5.798, 0.552, 6.508], [4.318, 2.146, 9.981], [9.48, 3.697, 8.239], [8.848, 3.365, 5.13], [9.747, 1.033, 11.493], [4.233, 8.568, 6.798], [6.669, 9.168, 10.644], [9.413, 2.953, 9.679], [7.244, 10.468, 6.128], [8.555, 5.945, 5.359], [9.135, 7.288, 6.078], [3.474, 3.332, 11.99], [4.422, 1.898, 8.42], [8.223, 7.359, 7.437], [0.26, 7.228, 6.256], [1.817, 6.752, 6.292], [8.934, 8.699, 5.277], [9.25, 10.0, 11.496], [0.861, 1.328, 23.434], [2.895, 4.77, 19.469], [3.456, 3.079, 22.349], [8.279, 5.129, 16.428], [8.704, 6.578, 22.326], [3.614, 3.007, 20.145], [2.339, 4.827, 22.054], [8.111, 4.11, 18.188], [7.584, 4.829, 22.042], [4.776, 1.314, 19.747], [4.827, 3.083, 23.823], [7.269, 10.073, 23.859], [6.121, 1.327, 23.446], [9.226, 6.679, 15.54], [3.457, 6.58, 22.347], [7.764, 8.392, 19.57], [8.702, 10.078, 22.325], [2.013, 3.076, 23.87], [8.869, 3.442, 15.526], [3.459, 6.578, 20.13], [0.774, 7.048, 13.107], [6.121, 4.828, 23.443], [10.071, 3.078, 23.801], [0.865, 4.826, 23.436], [1.014, 4.678, 19.493], [8.735, 8.574, 17.909], [3.247, 5.88, 13.373], [4.866, 1.335, 21.864], [4.866, 8.329, 21.862], [7.27, 6.579, 23.857], [2.012, 6.579, 23.863], [6.337, 3.812, 16.646], [7.585, 8.328, 22.038], [10.113, 1.332, 21.844], [6.425, 2.262, 19.287], [9.116, 3.028, 20.25], [10.114, 8.332, 21.846], [1.791, 0.264, 13.64], [1.964, 0.31, 16.169], [6.123, 8.326, 23.441], [9.455, 7.617, 13.76], [7.269, 3.08, 23.859], [0.865, 8.33, 23.434], [9.793, 5.831, 17.752], [3.454, 10.082, 22.346], [4.825, 10.082, 23.818], [6.792, 4.137, 13.73], [2.01, 10.079, 23.867], [3.379, 1.05, 14.617], [8.759, 6.652, 20.2], [5.507, 10.151, 17.06], [8.737, 10.134, 20.218], [10.072, 6.58, 23.8], [4.825, 6.58, 23.822], [7.631, 8.446, 14.012], [4.577, 8.266, 19.634], [6.041, 9.882, 19.22], [10.228, 7.713, 17.097], [6.377, 8.495, 16.505], [9.566, 4.9, 19.591], [8.702, 3.079, 22.326], [9.82, 1.216, 19.732], [2.338, 1.331, 22.051], [10.114, 4.827, 21.848], [1.23, 8.541, 18.014], [2.34, 8.332, 22.053], [4.864, 4.833, 21.863], [3.529, 10.096, 20.174], [10.069, 10.084, 23.8], [7.585, 1.328, 22.048], [1.079, 0.824, 19.117], [2.355, 10.163, 18.126], [3.353, 8.512, 12.427], [5.106, 7.419, 13.968], [0.103, 8.752, 15.3], [4.603, 10.271, 15.267], [1.522, 5.602, 13.522], [1.972, 3.981, 16.283], [3.04, 2.979, 15.321], [5.182, 2.322, 14.312], [6.998, 7.715, 11.288], [9.008, 1.708, 17.82], [7.215, 2.528, 17.782], [3.036, 4.706, 17.455], [9.908, 0.988, 15.118], [6.624, 6.002, 15.574], [0.761, 2.964, 17.006], [5.103, 4.288, 15.118], [0.728, 10.322, 14.926], [9.832, 2.226, 16.33], [1.23, 5.147, 15.207], [6.752, 1.197, 16.716], [6.199, 7.253, 19.334], [6.476, 7.693, 15.006], [7.212, 2.011, 13.472], [3.942, 8.835, 17.841]]}, "structure_after_r2SCAN": {"cell_angstrom": [10.5, 10.5, 29.0], "elements": "O O O O O Si Si O O O O O O O Si O O Si O O O Si Si Si Si O O Si O O O Si O Si O O O O O O O Si O O O Si O Si O O Si Si O O Si O Si O O Si Si O O O Si O Si O O Si O Si Hf Hf Hf Hf Hf O O O O Hf O O Hf O Hf Hf Hf O O O O Hf O Hf O O O O O O O O O O O O O O O Hf Hf O Hf O Hf O O O Hf O Hf O O O O Hf O Hf O Hf Hf Hf O O O O O O O O O Hf O O O O Ge Ge O O O O Ge O O O O Po Ge Ge O O O Ge Po O", "tags": "111011110011111000011110100010110000011011011000010000010010110001100001212121212122212122111222111222212211211212212212111122111111212212212211111111111111111111111111", "positions_angstrom": [[5.074, 9.636, 10.883], [2.545, 9.988, 10.346], [2.219, 4.65, 9.91], [6.349, 4.383, 5.611], [6.884, 9.025, 9.058], [4.016, 7.124, 12.762], [1.991, 3.744, 11.253], [4.642, 6.503, 11.378], [3.03, 7.819, 5.964], [0.044, 4.913, 8.342], [0.214, 0.582, 9.226], [8.557, 5.933, 13.042], [7.562, 10.218, 11.384], [6.84, 5.039, 11.272], [3.606, 9.792, 11.529], [4.617, 9.996, 6.132], [5.6, 1.878, 5.618], [1.66, 4.864, 8.398], [2.139, 3.711, 7.366], [1.072, 4.418, 12.389], [3.682, 1.005, 18.104], [7.71, 4.699, 12.595], [2.567, 9.878, 8.73], [7.954, 4.515, 5.876], [6.143, 6.395, 10.758], [3.749, 8.804, 8.313], [10.024, 2.492, 7.297], [2.183, 3.877, 5.745], [8.412, 3.233, 12.526], [4.959, 3.397, 7.691], [9.65, 9.284, 12.816], [10.374, 1.761, 10.256], [3.728, 3.622, 5.315], [8.817, 10.15, 6.012], [9.662, 0.844, 5.28], [1.021, 2.878, 5.15], [1.15, 9.013, 8.31], [5.958, 2.128, 11.909], [6.287, 6.471, 9.142], [2.187, 6.271, 7.803], [1.273, 2.407, 10.73], [4.377, 2.104, 11.604], [5.723, 0.973, 8.09], [9.534, 9.007, 10.159], [3.092, 0.883, 8.145], [6.803, 7.678, 8.163], [1.872, 5.429, 5.336], [10.202, 9.527, 8.794], [5.679, 7.827, 6.994], [3.736, 0.744, 12.358], [5.149, 3.364, 6.063], [10.038, 2.383, 5.669], [9.385, 9.998, 7.513], [8.171, 4.303, 7.491], [5.798, 0.552, 6.508], [4.306, 2.142, 10.007], [9.48, 3.697, 8.239], [8.848, 3.365, 5.13], [9.698, 0.996, 11.496], [4.233, 8.568, 6.798], [6.59, 9.175, 10.653], [9.387, 2.947, 9.676], [7.244, 10.468, 6.128], [8.555, 5.945, 5.359], [9.135, 7.288, 6.078], [3.398, 3.33, 12.019], [4.425, 1.901, 8.441], [8.223, 7.359, 7.437], [0.26, 7.228, 6.256], [1.817, 6.752, 6.292], [8.934, 8.699, 5.277], [9.18, 9.967, 11.492], [0.395, 1.332, 23.625], [2.483, 4.76, 19.717], [2.989, 3.082, 22.54], [7.999, 5.154, 16.577], [8.238, 6.582, 22.517], [3.183, 2.985, 20.341], [1.873, 4.83, 22.244], [7.764, 4.124, 18.321], [7.118, 4.832, 22.232], [4.407, 1.323, 19.949], [4.36, 3.086, 24.013], [6.802, 10.076, 24.05], [5.654, 1.33, 23.636], [9.051, 6.628, 15.662], [2.99, 6.583, 22.537], [7.386, 8.382, 19.765], [8.236, 10.081, 22.516], [1.546, 3.079, 24.061], [8.558, 3.438, 15.671], [3.012, 6.598, 20.321], [0.645, 7.069, 13.315], [5.655, 4.831, 23.633], [9.604, 3.081, 23.992], [0.399, 4.829, 23.627], [0.6, 4.621, 19.671], [8.338, 8.558, 18.078], [3.154, 5.913, 13.424], [4.399, 1.338, 22.055], [4.4, 8.332, 22.053], [6.803, 6.582, 24.048], [1.545, 6.582, 24.054], [6.011, 3.808, 16.742], [7.119, 8.331, 22.229], [9.646, 1.335, 22.035], [6.002, 2.336, 19.435], [8.667, 3.033, 20.428], [9.647, 8.336, 22.037], [1.543, 0.315, 13.808], [1.698, 0.364, 16.349], [5.656, 8.329, 23.632], [9.287, 7.62, 13.897], [6.803, 3.083, 24.05], [0.398, 8.333, 23.624], [9.424, 5.882, 17.954], [2.988, 10.085, 22.536], [4.359, 10.085, 24.008], [6.582, 4.153, 13.788], [1.544, 10.082, 24.057], [3.152, 1.073, 14.77], [8.324, 6.646, 20.384], [5.146, 10.125, 17.286], [8.292, 10.154, 20.395], [9.605, 6.583, 23.991], [4.359, 6.583, 24.013], [7.508, 8.522, 14.242], [4.15, 8.26, 19.84], [5.623, 9.919, 19.429], [9.868, 7.754, 17.27], [5.989, 8.493, 16.614], [9.163, 4.9, 19.795], [8.236, 3.082, 22.517], [9.395, 1.225, 19.942], [1.871, 1.334, 22.242], [9.647, 4.83, 22.039], [0.852, 8.598, 18.176], [1.874, 8.335, 22.244], [4.397, 4.836, 22.054], [3.075, 10.11, 20.339], [9.603, 10.087, 23.99], [7.118, 1.331, 22.238], [0.642, 0.856, 19.276], [1.987, 10.211, 18.361], [3.226, 8.508, 12.409], [5.061, 7.482, 13.892], [-0.177, 8.803, 15.46], [4.3, 10.275, 15.433], [1.427, 5.617, 13.615], [1.751, 3.975, 16.474], [2.919, 2.999, 15.577], [4.991, 2.324, 14.395], [6.894, 7.725, 11.316], [8.674, 1.738, 17.978], [6.85, 2.55, 17.95], [2.698, 4.73, 17.707], [9.637, 1.005, 15.288], [6.392, 6.033, 15.661], [0.476, 2.991, 17.11], [4.868, 4.259, 15.192], [0.492, 10.366, 15.115], [9.525, 2.238, 16.508], [1.141, 5.094, 15.271], [6.391, 1.184, 16.93], [5.784, 7.292, 19.504], [6.275, 7.734, 15.121], [7.061, 2.085, 13.589], [3.565, 8.846, 18.027]]}, "run_times": ["melt and quench of 2 cells with the learned potential PET-MAD, 64 runs (168 atoms): 3,401 to 5,595 s each on 4 vCPUs (AMD EPYC, Intel Xeon).", "r²SCAN relaxation, 128 runs (168 atoms): 415 to 2,333 s each on 16 vCPUs (AMD EPYC, Intel Xeon).", "HSE06 single point, 4 runs (168 atoms): 967 to 1,011 s each on 16 vCPUs (AMD EPYC)."]}